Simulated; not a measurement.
{"formula": "Sc2HfCu", "space_group": "P4/mmm", "property": "Bader charges", "method": {"name": "r²SCAN, with Bader's analysis of the density", "program": "our DFT code", "known_error": "In our tests on over 100 crystals, our DFT code's and VASP's mean charges of an element differed by 0.01 e in the median, and by about 0.3 e at most, in perchlorates, where our DFT code's match a calculation with all the electrons."}, "notes": ["A Bader charge is not an oxidation state: in a salt it's usually smaller, and in an alloy it also counts how the atoms share the space.", "Our own script averages the atoms' charges, and gives any maximum of the density on a bond between two like atoms of a non-metal or metalloid to those atoms.", "Electrons between the atoms, as in an electride, count as an atom's unless the density has a maximum there.", "The values leave out spin–orbit coupling."], "values": {"mean_charges_e": {"Sc": 1.3, "Hf": -1.05, "Cu": -1.55}, "mean_basin_volumes_Å3": {"Sc": 12.9, "Hf": 31.2, "Cu": 23.3}}, "structure": {"cell": {"a": 3.168, "c": 8.002}, "sites": [["Sc", "2g", 0, 0, 0.2874], ["Hf", "1c", 0.5, 0.5, 0], ["Cu", "1d", 0.5, 0.5, 0.5]], "relaxed_in": "r²SCAN", "starting_structure": "a calculated one from the Alexandria database"}, "ground_state": {"method": "r²SCAN", "program": "our DFT code", "energy_above_hull_meV_per_atom": 75, "magnetic_order": "none"}, "run_times": {"this_property": ["Our DFT code, r²SCAN single point with Bader charges (4 atoms, 2,700 k-points): 47 s on 4 vCPUs (Intel Xeon)."]}}